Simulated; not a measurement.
{"formula": "K3Nb2AsSe11", "space_group": "Cc", "property": "electric field gradients and quadrupole couplings", "method": {"name": "r²SCAN+rVV10", "program": "dft", "known_error": "In our tests on 74 crystals, 83 quadrupole couplings of various elements lay typically 10% from the measured ones, and within 25% four times in five, though small ones can be far off."}, "notes": ["The gradients are for atoms at rest. Vzz is the tensor's principal value of largest size. A coupling is the size of eQVzz/h, for the isotope's tabulated quadrupole moment Q (Stone, IAEA, INDC(NDS)-0833, 2021). A site's number counts its element's sites in the structure's order.", "The remaining notes are on the crystal's structure and ground state.", "The gap in r²SCAN+rVV10 is typically 20 to 30% too narrow, by our tests."], "values": {"sites": {"K1": {"Vzz_1e21_V_per_m2": 0.55, "asymmetry": 0.26, "isotope": "39K", "quadrupole_coupling_size_MHz": 0.808, "highest_NQR_line_MHz": 0.409}, "K2": {"Vzz_1e21_V_per_m2": -1.73, "asymmetry": 0.64, "isotope": "39K", "quadrupole_coupling_size_MHz": 2.52, "highest_NQR_line_MHz": 1.34}, "K3": {"Vzz_1e21_V_per_m2": -1.61, "asymmetry": 0.64, "isotope": "39K", "quadrupole_coupling_size_MHz": 2.35, "highest_NQR_line_MHz": 1.25}, "Nb1": {"Vzz_1e21_V_per_m2": -2.51, "asymmetry": 0.23, "isotope": "93Nb", "quadrupole_coupling_size_MHz": 19.4, "highest_NQR_line_MHz": 3.22}, "Nb2": {"Vzz_1e21_V_per_m2": 3.94, "asymmetry": 0.53, "isotope": "93Nb", "quadrupole_coupling_size_MHz": 30.5, "highest_NQR_line_MHz": 4.97}, "As": {"Vzz_1e21_V_per_m2": -16.9, "asymmetry": 0.56, "Vzz_axis": "at 57° to its shortest bond (to Se)", "isotope": "75As", "quadrupole_coupling_size_MHz": 127, "highest_NQR_line_MHz": 66.8}, "Se1": {"Vzz_1e21_V_per_m2": -8.88, "asymmetry": 0.49}, "Se2": {"Vzz_1e21_V_per_m2": 47.7, "asymmetry": 0.55}, "Se3": {"Vzz_1e21_V_per_m2": 36.1, "asymmetry": 0.72}, "Se4": {"Vzz_1e21_V_per_m2": -9.17, "asymmetry": 0.26}, "Se5": {"Vzz_1e21_V_per_m2": 47.2, "asymmetry": 0.4}, "Se6": {"Vzz_1e21_V_per_m2": 45.2, "asymmetry": 0.7}, "Se7": {"Vzz_1e21_V_per_m2": 42.8, "asymmetry": 0.51}, "Se8": {"Vzz_1e21_V_per_m2": 47.4, "asymmetry": 0.61}, "Se9": {"Vzz_1e21_V_per_m2": 41.9, "asymmetry": 0.27}, "Se10": {"Vzz_1e21_V_per_m2": 34.8, "asymmetry": 0.53}, "Se11": {"Vzz_1e21_V_per_m2": 32.2, "asymmetry": 0.63}}}, "structure": {"cell": {"a": 14.928, "b": 12.868, "c": 9.944, "beta": 100.68}, "sites": [["K", "4a", 0, 0.0687, 0], ["K", "4a", 0.1174, 0.4192, 0.7527], ["K", "4a", 0.2453, 0.0758, 0.6643], ["Nb", "4a", 0.1996, 0.2265, 0.2715], ["Nb", "4a", 0.3851, 0.2927, 0.0865], ["As", "4a", 0.4619, 0.1501, 0.8164], ["Se", "4a", 0.0391, 0.1704, 0.6717], ["Se", "4a", 0.0881, 0.3115, 0.0707], ["Se", "4a", 0.1184, 0.3494, 0.4265], ["Se", "4a", 0.127, 0.0751, 0.3305], ["Se", "4a", 0.2031, 0.2017, 0.0107], ["Se", "4a", 0.2995, 0.4658, 0.0251], ["Se", "4a", 0.3088, 0.4064, 0.2503], ["Se", "4a", 0.3334, 0.2465, 0.4824], ["Se", "4a", 0.3695, 0.1548, 0.293], ["Se", "4a", 0.393, 0.3168, 0.8251], ["Se", "4a", 0.3957, 0.0916, 0.0096]], "relaxed_in": "r²SCAN+rVV10", "starting_structure": "a measured one from the Crystallography Open Database"}, "ground_state": {"method": "r²SCAN+rVV10", "program": "dft", "energy_above_hull_meV_per_atom": 0, "magnetic_order": "none"}, "notes_on_the_results": {"notes": ["By Löwdin's projections, As's p orbital along the axis of Vzz holds 1.19 electrons, and the two across it 0.88 each on average. These counts move charge from anions to cations, so they compare only between sites with like neighbours, and to about 0.03 electron. In our tests such counts followed large changes of a gradient, but not always those of about 10%."]}, "run_times": {"this_property": ["r²SCAN+rVV10 single point with electric field gradients (34 atoms, 45 k-points): 77 s on 16 vCPUs (Intel Xeon).", "r²SCAN+rVV10 single point (34 atoms, 45 k-points): 2.9 min on 16 vCPUs (Intel Xeon).", "Together these used 66 vCPU-minutes."]}}